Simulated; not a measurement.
{"step": "CH3CH2OH* → CH2CH2OH* + H*", "covered_by": "acac*, 4 in the cell, or 2.5 a nm²", "abbreviations": {"acac": "acetylacetonate, C5H7O2"}, "face": "Ru(0001)", "about": "Part of a network of reactions for the thermal atomic layer deposition of Ru on itself. The slab was cut from the crystal at rev-vdW-DF2's lattice (a = 2.711, c = 4.276 Å), and is 6.4 Å thick, with its lowest 50% of atoms held. In rev-vdW-DF2's tests of this slab with Cl, CO and an adatom, a finer k-mesh than the energies' moved an energy of adsorption by up to 0.01 eV (0.5%), a wider cell (where the site was the same) by 0.01 eV (0.6%), and more held layers by 0.07 eV (3.3%), where the percentages are of those energies' mean size.", "method": "Plane-wave PAW DFT in our DFT code. rev-vdW-DF2 made the structures and vibrations, from starts that learned potentials proposed, and r²SCAN+rVV10, optB88-vdW and RPBE are single points on those structures. optB88-vdW is close kin to rev-vdW-DF2, so their agreement shows little. RPBE has no dispersion, so it binds large fragments too weakly, to the slab and to each other. A star marks what is adsorbed. Energies are electronic, with no zero-point energy unless they say so. PET-MAD ran with D3 dispersion. The slab is Ru100, with its lowest 50 atoms held, in a cell of 1.59 nm² by 25 Å, with a dipole correction. Its k-mesh is 2×2 shifted for structures and 3×3 shifted for energies, which are extrapolated from a Gaussian smearing of 0.2 eV. Each energy had a search for lower electronic states. rev-vdW-DF2's also tested for a magnet, and the other methods have spin only where it found one. In a bond or a structure the slab's atoms are marked (s) and the layer's (l), and z is from the slab's highest atom under the layer alone. Atoms count as bonded within 1.22 times the sum of their covalent radii plus 0.1 Å, and hollows of different stacking aren't told apart. Wavenumbers are with the slab held still, so by the reduced mass the stretch of a bond to one of its atoms is too low, by up to about half where that atom is much the lighter. The layer is held still too, so the stretch of a heavy atom's bond to one of its light atoms can be several times too low. The layer's copies are spectators, and whatever the equation names is added to them. Every structure has that same count, which stay whole on the slab but are arranged anew, and its energy is taken against the layer alone, as its own search arranged it, which needn't be the lowest way. What is added can squeeze the spectators into the rest of a small cell, which can cost more than on a wide face at this coverage. Only a metal atom that is added, bare or in a complex, may bond to spectators, and not if one of its ligands is their like. Any other bond to one counts as another species, and so as another step. Whether such a layer would form, or last at a process's temperature, isn't tested here. Each reactant and product is at its lowest found, in a cell of its own with the whole layer.", "the_layer_alone_in_rev-vdW-DF2": {"copies_by_their_bonds": {"C to 1 Ru (×2); O to 1 Ru (×2)": 2, "C to 1 Ru (×3); O to 1 Ru; O to 2 Ru": 1, "C to 1 Ru; H to 1 Ru (×2); O to 1 Ru (×2)": 1}}, "search": "The learned potential PET-MAD began 18 scans and 40 guesses with the bonds half made, tried tops in 64 further arrangements of the spectators, and refined the lowest. DFT tried 3 of its lowest paths, and a lower one may exist. Moves between sites, of the spectators too, are taken to be faster than the step.", "known_errors": ["Against 15 barriers of small molecules on Ru, Rh, Ir and NiAl, derived from measurements (three are those of functionals that match molecular beams, one of them RPBE), the mean absolute error was 0.41 eV (46% of the mean size) in rev-vdW-DF2, 0.50 (55%) in r²SCAN+rVV10, 0.35 (39%) in optB88-vdW and 0.16 (18%) in RPBE. On average rev-vdW-DF2 put the 7 from the gas 0.56 eV (77%) too low, the 5 splittings on the surface 0.29 eV (31%) too low and the 3 recombinations 0.28 eV (22%) too high. In rev-vdW-DF2, 29 differences between them of over 0.2 eV (0.87 on average) were 58% off, and 86% had the right sign. So rev-vdW-DF2 missed our pass mark (0.2 eV and 25%, with differences under 50% off and 85% right in sign). RPBE met it. Trends between faces are barely tested. No measured case had a halogen, a precursor or a large ligand, or was on Mo or a silicide.", "That check is of clean faces. Among spectators only two values were checked, water's binding among O on Ru and CO's barrier to burning among O on Rh (with 0.44 of a layer, against the measured 0.5), and the mean absolute error was 0.18 eV (20% of the mean size) in rev-vdW-DF2, 0.33 (37%) in r²SCAN+rVV10, 0.18 (21%) in optB88-vdW and 0.27 (30%) in RPBE. These are too few for a pass.", "A lower arrangement may exist. A fragment that is no step's reactant has seldom had such a start.", "Of 161 random states and tops on covered faces, a search twice as long from another seed found one lower by over 0.1 eV for 29 (18%), by 1.12 eV at most, and only a higher one for 25. It found one for 1 of the 2 that had none.", "In 14 random cases with no spin in the narrower cells, VASP's r²SCAN+rVV10 gave the saddles' heights over their two ends within 0.008 eV of this program's on average (1.0% of their mean size), and 0.04 eV at worst."], "outcome": "The top is a saddle that was converged on DFT's forces, with a negative curvature along its mode. DFT relaxations from its two sides gave the structures before and after it. Those could stop at 0.05 eV/Å, so either may be a shelf and no true minimum.", "top_above_the_reactants_eV": {"covered": {"rev-vdW-DF2": 0.7, "r²SCAN+rVV10": 0.72, "optB88-vdW": 0.83, "RPBE": 0.93, "range": "0.23 eV, 29% of their mean size (0.13 eV without RPBE)"}, "clean": {"rev-vdW-DF2": 0.59, "r²SCAN+rVV10": 0.56, "optB88-vdW": 0.7, "RPBE": 0.87}}, "top_above_the_free_molecule_eV": {"covered": {"rev-vdW-DF2": -0.18, "r²SCAN+rVV10": -0.35, "optB88-vdW": -0.21, "RPBE": 1.27, "range": "1.62 eV, 322% of their mean size (0.17 eV without RPBE)", "signs": "differ, but only by RPBE's"}, "clean": {"rev-vdW-DF2": -0.24, "r²SCAN+rVV10": -0.45, "optB88-vdW": -0.17, "RPBE": 0.84}}, "top_above_the_products_eV": {"covered": {"rev-vdW-DF2": 0.44, "r²SCAN+rVV10": 0.34, "optB88-vdW": 0.6, "RPBE": 0.95, "range": "0.61 eV, 105% of their mean size (0.26 eV without RPBE)"}, "clean": {"rev-vdW-DF2": 0.85, "r²SCAN+rVV10": 0.95, "optB88-vdW": 0.81, "RPBE": 0.74}}, "reaction_energy_eV": {"covered": {"rev-vdW-DF2": 0.27, "r²SCAN+rVV10": 0.37, "optB88-vdW": 0.23, "RPBE": -0.01, "range": "0.38 eV, 173% of their mean size (0.14 eV without RPBE)", "signs": "too near zero to tell"}, "clean": {"rev-vdW-DF2": -0.26, "r²SCAN+rVV10": -0.38, "optB88-vdW": -0.11, "RPBE": 0.13}}, "rise_of_the_top_from_the_clean_face_eV": {"rev-vdW-DF2": 0.06, "r²SCAN+rVV10": 0.1, "optB88-vdW": -0.04, "RPBE": 0.43, "range": "0.47 eV, 298% of their mean size (0.14 eV without RPBE)", "signs": "differ"}, "rates": {"about": "By transition-state theory, at kT/h over the highest in free energy of the top and the two sides, with no tunnelling, diffusion or count of equivalent paths. Where two fragments meet, a constant is per site, and is to be multiplied by both coverages. The adsorbate's atoms vibrate harmonically on a rigid slab, with imaginary modes and those under 50 cm⁻¹ raised to that, which understates the entropy of what is loosely bound. They leave out the layer's own vibrations and the entropy of its arrangements.", "°C": [200, 300, 400], "forward": {"rev-vdW-DF2_zero_point_change_to_the_top_eV": -0.13, "rev-vdW-DF2_prefactor_over_the_top_at_300_°C_per_s": "1.8e+12", "log10_rate_constant_per_s": {"rev-vdW-DF2": [6.1, 7.2, 8.0], "r²SCAN+rVV10": [6.0, 7.1, 7.9], "optB88-vdW": [4.8, 6.1, 7.0], "RPBE": [3.6, 5.2, 6.2], "range": [2.5, 2.0, 1.8], "range_without_RPBE": [1.3, 1.1, 1.0]}}, "backward": {"rev-vdW-DF2_zero_point_change_to_the_top_eV": 0.01, "rev-vdW-DF2_prefactor_over_the_top_at_300_°C_per_s": "8.7e+12", "log10_rate_constant_per_s": {"rev-vdW-DF2": [8.2, 9.0, 9.7], "r²SCAN+rVV10": [9.2, 9.9, 10.4], "optB88-vdW": [6.4, 7.6, 8.4], "RPBE": [2.7, 4.6, 5.8], "range": [6.5, 5.3, 4.6], "range_without_RPBE": [2.8, 2.3, 2.0]}}, "from_the_gas": {"about": "Of an ideal gas that is trapped at every collision, and then either leaves or takes this step, on 15 sites a nm². It assumes a free way to where the path begins, which may be a ready hole in the layer, so the real chance may be orders of magnitude lower.", "collisions_per_site_and_s_at_10_Pa": [12000.0, 11000.0, 10000.0], "log10_chance_per_collision_if_the_way_in_is_free": {"rev-vdW-DF2": [-2.8, -3.2, -3.5], "r²SCAN+rVV10": [-1.0, -1.7, -2.2], "optB88-vdW": [-2.5, -2.9, -3.3], "RPBE": [-18.3, -16.0, -14.4], "range": [17.3, 14.3, 12.2], "range_without_RPBE": [1.8, 1.5, 1.3]}}}, "in_rev-vdW-DF2": {"apart": {"CH3CH2OH*": "O to 1 Ru", "CH2CH2OH*": "C to 1 Ru; O to 1 Ru", "H*": "H to 3 Ru"}, "along_the_path": {"before": {"eV_against_the_top_on_the_structures_mesh": -0.72, "parting_C1–H4_Å": 1.11, "bonded": "O to 1 Ru"}, "top": {"eV_against_the_top_on_the_structures_mesh": 0.0, "parting_C1–H4_Å": 1.59, "bonded": "C to 1 Ru; H to 1 Ru; O to 1 Ru"}, "after": {"eV_against_the_top_on_the_structures_mesh": -0.35, "parting_C1–H4_Å": 2.29, "bonded": "C to 1 Ru; H to 3 Ru; O to 1 Ru"}}, "at_the_top": {"bonds_to_the_slab_Å": {"C1–Ru(s)": [2.28], "H4–Ru(s)": [1.65], "O8–Ru(s)": [2.18]}, "own_bonds_Å": {"C1–H2": 1.1, "C1–H3": 1.09, "C1–C5": 1.5, "C5–H6": 1.13, "C5–H7": 1.11, "C5–O8": 1.44, "O8–H9": 1.0}, "bader_charge_e": -0.03, "bader_charges_e": {"C1": -0.17, "H2": 0.03, "H3": 0.11, "H4": -0.02, "C5": 0.46, "H6": -0.01, "H7": 0.01, "O8": -1.05, "H9": 0.61}, "work_function_eV": {"the_layer_alone": 3.63, "with_it": 3.32}, "wavenumbers_cm-1": "889i 125 164 251 276 319 338 424 480 735 887 890 923 1042 1099 1197 1199 1279 1375 1397 1426 1889 2642 2862 2954 3057 3087", "to_the_nearest_spectators_Å": ["H9–O(l) 1.71", "H3–O(l) 2.03", "H4–H(l) 2.16"], "structure_Å": "C1 0.00 0.00 2.16; H2 0.02 -0.93 2.76; H3 -0.90 0.56 2.42; H4 -0.10 -1.18 1.10; C5 1.27 0.73 2.49; H6 2.17 0.22 2.07; H7 1.43 0.77 3.59; O8 1.24 2.10 2.02; H9 2.16 2.48 2.17; Ru(s) -0.28 -0.06 -0.10; Ru(s) 1.07 2.24 -0.14; O(l) 3.85 2.50 1.91; O(l) -1.73 2.33 1.89; H(l) -1.33 -2.60 2.17"}}, "notes": ["Some of the clean face's values are from a cell of another width.", "In RPBE the reactant lies above the free molecule at this structure, so barriers and rates from that state mean little there."], "doubts": ["The barrier to getting through the layer from the gas has no estimate here, and may be what limits this step."], "run_times": ["a search for a fragment's layers with the learned potential PET-MAD (226 atoms): 8,138 s on 16 vCPUs (AMD EPYC).", "anneals by molecular dynamics, and relaxations with a learned potential, and not DFT (156 atoms): 108 s on one shared H100.", "relaxations with a learned potential, and not DFT (156 atoms): 3 s on one shared H100.", "rev-vdW-DF2 relaxation of a slab in our DFT code, 4 runs (156 atoms): 301 to 1,219 s each on 16 vCPUs (AMD EPYC).", "a run of our DFT code that needed more memory (156 atoms): 382 s on 16 vCPUs (AMD EPYC).", "rev-vdW-DF2 single point on a slab in our DFT code, with a search for lower electronic states (156 atoms): 546 s on 32 vCPUs (AMD EPYC).", "a search for a fragment's poses with the learned potential PET-MAD (109 atoms): 677 s on 16 vCPUs (AMD EPYC).", "a search for a step's saddles with the learned potential PET-MAD, 2 runs (109 to 165 atoms): 1,045 to 2,118 s each on 16 vCPUs (Intel Xeon).", "a search for a fragment's poses among spectators with the learned potential PET-MAD (165 atoms): 1,436 s on 16 vCPUs (AMD EPYC).", "rev-vdW-DF2 search for a saddle and its ends in our DFT code, with the learned potential PET-MAD choosing the steps (165 atoms): 3,287 s on 16 vCPUs (AMD EPYC).", "rev-vdW-DF2 single point on a slab in our DFT code, with a search for lower electronic states, 3 runs (156 to 165 atoms): 96 to 1,339 s each on 16 vCPUs (AMD EPYC, Intel Xeon).", "r²SCAN+rVV10 single point on a slab in our DFT code, with a search for lower electronic states, 2 runs (156 to 165 atoms): 457 to 575 s each on 16 vCPUs (AMD EPYC).", "optB88-vdW single point on a slab in our DFT code, with a search for lower electronic states, 2 runs (156 to 165 atoms): 174 to 290 s each on 16 vCPUs (AMD EPYC, Intel Xeon).", "RPBE single point on a slab in our DFT code, with a search for lower electronic states, 2 runs (156 to 165 atoms): 133 to 143 s each on 16 vCPUs (AMD EPYC).", "rev-vdW-DF2 force constants of an adsorbate by finite differences in our DFT code, 2 runs (165 atoms): 1,039 to 1,306 s each on 16 vCPUs (AMD EPYC)."]}